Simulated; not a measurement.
{"formula": "Na4Ce3NpS8", "space_group": "R-3m", "property": "magnetic ground state among collinear orders", "method": {"name": "r²SCAN", "program": "dft", "known_error": "On compounds of Ce, Yb and the actinides in our tests, it told rightly whether a magnet has a net moment or is an antiferromagnet in 29 of 41, and gave moments to 30 of 43 that have no magnetic order."}, "notes": ["The moments are spins alone, and a site's is that within a sphere whose radius is about 0.4 of its atom's shortest bond.", "The values with spin–orbit coupling rest on a further run, with no atom moved and the spins started along c. All the others leave it out. A small change in Ce's spin doesn't show that the coupling matters little.", "r²SCAN leaves the 4f electron of trivalent Ce at the Fermi level, which can make an insulator a metal. A partly filled 4f shell has several states in r²SCAN, and a calculation can end in one that is up to 0.1 eV per atom above the lowest.", "A partly filled 5f shell has several states in r²SCAN, and a calculation can end in one that is up to 0.1 eV per atom above the lowest, with another gap and another ranking of the magnetic orders.", "The moments on neptunium are the spins alone, without the orbital moment, which opposes the spin and is usually as large or larger. The real moments on neptunium, and their order, may be quite different, or they may vanish.", "r²SCAN puts the filled 5f levels of neptunium too high and the empty ones too low, so the real gap may be much wider than r²SCAN's.", "The moment on Ce is the spin alone, without the orbital moment, which opposes the spin and is usually larger."], "caution": "Some of these results are doubtful; see the notes after them.", "values": {"magnetic_order": "ferromagnetic", "kind_of_order_is_decided_in_this_method": false, "net_moment_μB_per_formula_unit": 7.0, "magnetisation_T": 0.21, "site_moments_μB": {"Ce": 1.01, "Np": 3.63}, "with_spin_orbit": {"sizes_of_spin_moments_μB": {"Ce": 1.0, "Np": 3.48}, "net_spin_moment_μB_per_formula_unit": 6.85}, "without_it_on_the_same_k_points": {"sizes_of_spin_moments_μB": {"Ce": 1.01, "Np": 3.63}, "net_spin_moment_μB_per_formula_unit": 7.0}, "list_of_orders": [{"order": "spins opposed in none of the Ce–Ce pairs at 4.15 Å, all at 7.03 Å and none of the Ce–Np pairs at 4.15 Å", "energy_meV_per_magnetic_atom": 0.0}, {"order": "parallel spins", "energy_meV_per_magnetic_atom": 0}, {"order": "spins opposed in 2/3 of the Ce–Ce pairs at 4.15 Å, 2/3 at 7.03 Å and 2/3 of the Ce–Np pairs at 4.15 Å", "energy_meV_per_magnetic_atom": 4.4}, {"order": "Ce opposed to Np (spins opposed in none of the Ce–Ce pairs at 4.15 Å, none at 7.03 Å and all of the Ce–Np pairs at 4.15 Å)", "energy_meV_per_magnetic_atom": 6.3}]}, "structure": {"cell": {"a": 8.308, "c": 19.836}, "sites": [["Na", "3a", 0, 0, 0], ["Na", "9e", 0.5, 0, 0], ["Ce", "9d", 0.5, 0, 0.5], ["Np", "3b", 0, 0, 0.5], ["S", "6c", 0, 0, 0.2453], ["S", "18h", 0.165, 0.835, 0.5778]], "relaxed_in": "r²SCAN", "starting_structure": "a calculated one from the Alexandria database"}, "ground_state": {"method": "r²SCAN", "program": "dft", "energy_above_hull_meV_per_atom": 0}, "notes_on_the_results": {"notes": ["A run with spin–orbit coupling can settle in several states, so it was started both afresh and from the saved density of a run without the coupling. The start from the density gives the values with the coupling, since it ended 78 meV per Ce or Np atom below the fresh start, which had a gap of 0.24 eV. These starts can't rule out a still lower state. Each run that read the density was on the DFT code, and its time includes a repeat of the run that saved it.", "By their coarse meshes of k-points, the list's energies can be several meV off.", "The magnetic order is undecided, since the lowest states are too close to rank with confidence. One of them has opposed spins and no net moment, and the values are for another.", "This is the lowest state found from seven collinear starts. The list's distances and energies, per Ce or Np atom, are from rougher runs with fewer k-points, on the structure relaxed from parallel spins. With the full k-points, and relaxed only where that promised a gain, the best other state lies 0.1 meV per Ce or Np atom higher. The gap depends on the order: in r²SCAN and on the same k-points, another state, with opposed spins and no net moment, has a gap that is 0.11 eV wider. The list leaves out further states, from +6.0 up."]}}